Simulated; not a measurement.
{"formula": "K2Pb(SO4)2", "space_group": "R-3m", "property": "electronic permittivity and Born charges", "method": {"name": "HSE06 perturbation theory, with the ions held, on the structure from r²SCAN", "program": "dft", "known_error": "In our tests of HSE06 on 19 crystals without moments, the electronic permittivity was typically 2% from the measured one, and at worst 35% too low."}, "notes": ["The indices and the reflectance, at normal incidence, hold well below the gap and above the vibrations, and the polarisability is by Clausius and Mossotti's relation. A single permittivity is a mean over directions, and the single index and the reflectance follow from the mean electronic permittivity. The principal indices are listed lowest first, and the birefringence is their spread.", "Tensors have x along a and y in the plane of a and b, and a Born tensor is that of the atom at its site's listed position, with a row for each direction of the field. An element's sites are numbered in the structure's order.", "The structure's stability wasn't tested in HSE06.", "The values leave out spin–orbit coupling.", "The remaining notes are on the crystal's structure and ground state.", "The gap in r²SCAN is typically 20 to 30% too narrow, by our tests.", "With spin–orbit coupling a gap in r²SCAN is usually too narrow, so it needn't be nearer the real one than the gap without."], "caution": "The crystal's structure or ground state is in some doubt; see the notes after the results.", "values": {"electronic_permittivity": 2.76, "refractive_index": 1.66, "principal_refractive_indices": [1.612, 1.688, 1.688], "birefringence": 0.076, "reflectance_below_the_gap": 0.062, "electronic_polarisability_Å3_per_formula_unit": 16.1, "electronic_permittivity_tensor": [[2.85, 0, 0], [0, 2.85, 0], [0, 0, 2.6]], "born_charges_e": [{"site": "K", "mean": 1.3, "tensor": [[1.22, 0, 0], [0, 1.22, 0], [0, 0, 1.45]]}, {"site": "Pb", "mean": 3.16, "tensor": [[3.31, 0, 0], [0, 3.31, 0], [0, 0, 2.88]]}, {"site": "S", "mean": 3.57, "tensor": [[4.04, 0, 0], [0, 4.04, 0], [0, 0, 2.63]]}, {"site": "O1", "mean": -1.44, "tensor": [[-1.27, 0, 0], [0, -1.27, 0], [0, 0, -1.78]]}, {"site": "O2", "mean": -1.67, "tensor": [[-2.29, 0.71, 0.05], [0.71, -1.47, -0.03], [0.05, -0.03, -1.24]]}]}, "measured": ["Measured: refractive index 1.712 (palmierite, at 589 nm)."], "structure": {"cell": {"a": 5.495, "c": 20.831}, "sites": [["K", "6c", 0, 0, 0.2019], ["Pb", "3a", 0, 0, 0], ["S", "6c", 0, 0, 0.4022], ["O", "6c", 0, 0, 0.3315], ["O", "18h", 0.1471, 0.8529, 0.5734]], "relaxed_in": "r²SCAN", "starting_structure": "a measured one from the Crystallography Open Database"}, "ground_state": {"method": "r²SCAN", "program": "dft", "energy_above_hull_meV_per_atom": 0, "magnetic_order": "none"}, "notes_on_the_results": {"notes": ["The remaining notes are on the crystal's structure and ground state.", "Learned potentials relaxed some other structures of this formula and put them higher, and DFT didn't calculate them, so one may still be lower."]}, "run_times": {"this_property": ["HSE06 single point (13 atoms, 16 k-points): 7 s on 16 vCPUs (Intel Xeon).", "HSE06 DFPT permittivity and Born charges with their ground state (13 atoms, 16 k-points, further k-points of its own for the field's response): 34 s on 16 vCPUs (AMD EPYC).", "Together these used 11 vCPU-minutes."]}}